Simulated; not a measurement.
{"formula": "TiCoSi", "space_group": "P-62m", "property": "relaxed structure and formation energy", "method": {"name": "r²SCAN", "program": "dft", "known_error": "On magnetic metals in our tests, it missed measured formation enthalpies by 0.08 eV per atom and volumes by 2% on average. Its competing phases and elements may have used one too. Put on one zero, their energies agreed within 0.13 meV per atom in nine of ten, but about one magnetic run in fifty ended in another state."}, "notes": ["A learned potential took the relaxation's first steps, and DFT finished it. No distortion of lower symmetry was looked for, except any that an order of spins or orbitals brings, so the crystal may be unstable against one.", "The hull is built from a list of measured and predicted phases of these elements, in the same method. Most of those were relaxed by a learned potential and then loosely by DFT, which in a few left the potential's cell as it was.", "In our tests the cohesive energies of 22 transition metals missed by 0.4 eV per atom on average, and a compound carries its elements' errors in proportion.", "The states at the Fermi level are averaged over about 0.1 eV.", "A label such as Si1 counts that element's sites, in the structure's order.", "The formation energy is relative to ω-Ti (lower in r²SCAN than its usual form), ferromagnetic fcc Co (lower in r²SCAN than its usual form) and diamond Si.", "A real form can lie above another if it is made at high pressure or temperature. DFT can also misrank two forms, as r²SCAN puts rutile above anatase, and hcp Co above bcc.", "r²SCAN puts the magnetic metals Cr, Fe and Co too low in energy beside many of their compounds, so one that has been made can seem unstable, most of all where that element is among its competing phases. In our tests, the formation energies of CoSb, Co₂P, Zr₂Co, HfCo₂, FeGe, FeSi and Cr₃Si lay about 0.1 to 0.2 eV per atom above measured ones, but those of Pt's alloys with Cr or Fe (CrPt₃, FePt, FePt₃ and Fe₃Pt) lay about as far below.", "r²SCAN can give a metal moments that are too large, or that the real one lacks, and can choose the wrong order."], "values": {"formation_energy_eV_per_atom": -0.74, "energy_above_hull_meV_per_atom": 22, "cohesive_energy_eV_per_atom": 5.43, "band_gap_eV": 0.0, "states_at_fermi_level_per_eV_per_atom": 0.39, "unenhanced_sommerfeld_coefficient_mJ_per_K2_per_mol_of_atoms": 0.91, "density_g_per_cm3": 5.81, "volume_Å3_per_atom": 12.84, "magnetic_order": "antiferromagnetic", "kind_of_order_is_decided_in_this_method": true, "net_moment_μB_per_formula_unit": 0.0, "dimensions_of_bonding": 3, "is_polar": false, "nearest_neighbours_Å": {"Co–Si": 2.33, "Ti–Si": 2.56}, "neighbours": {"Ti": "5 Si (4 at 2.56 and 1 at 2.61 Å), 6 Co (2 at 2.67 and 4 at 2.91 Å) and 4 Ti at 3.11 Å", "Co": "4 Si (2 at 2.33 and 2 at 2.35 Å), 2 Co at 2.58 Å and 6 Ti (2 at 2.67 and 4 at 2.91 Å)", "Si1": "6 Co at 2.35 Å and 3 Ti at 2.61 Å", "Si2": "3 Co at 2.33 Å and 6 Ti at 2.56 Å"}, "shortest_distances_of_other_pairs_Å": {"Si–Si": 3.5}, "lowest_mixture_of_other_formulas": [{"formula": "Co2TiSi", "space_group": "Fm-3m", "share_of_atoms": 0.588, "formation_energy_eV_per_atom": -0.685, "structure_is_from": "the Materials Project"}, {"formula": "Ti5Si4", "space_group": "P4_12_12", "share_of_atoms": 0.265, "formation_energy_eV_per_atom": -0.819, "structure_is_from": "the Materials Project"}, {"formula": "Ti4Co4Si7", "space_group": "I4/mmm", "share_of_atoms": 0.147, "formation_energy_eV_per_atom": -0.704, "structure_is_from": "the Materials Project"}], "energy_above_that_mixture_meV_per_atom": -17}, "structure": {"cell": {"a": 6.059, "c": 3.635}, "sites": [["Ti", "3f", 0.4316, 0, 0], ["Co", "3g", 0.7545, 0, 0.5], ["Si", "1a", 0, 0, 0], ["Si", "2d", "1/3", "2/3", 0.5]], "relaxed_in": "r²SCAN", "before_relaxation": {"source": "a calculated one from the Materials Project", "space_group": "P-62m", "cell": {"a": 5.965, "c": 3.676}, "sites": [["Ti", "3f", 0.4351, 0, 0], ["Co", "3g", 0.7572, 0, 0.5], ["Si", "1a", 0, 0, 0], ["Si", "2d", "1/3", "2/3", 0.5]]}}, "notes_on_the_results": {"notes": ["The crystal lies 22 meV per atom above another structure of this formula, one from the Materials Project in space group Pnma. That structure has a formation energy of −0.762 eV per atom and 12.9 Å³ per atom, and is listed with 12 atoms in its primitive cell. On its own mesh of k-points, that structure's gap is zero in r²SCAN. The Materials Project or the COD lists a sample in that space group.", "The relaxed crystal is itself among the listed phases, one from the Materials Project, and the Materials Project or the COD lists a sample in its space group."]}, "run_times": {"relaxation_and_ground_state": ["r²SCAN single point, 19 runs: from 9 s (9 atoms, 112 k-points, spin-polarised) to 2.2 min (18 atoms, 264 k-points, spin-polarised, light settings) on 4 vCPUs, summing to 11 min.", "r²SCAN single point, 2 runs (18 atoms, 288 k-points, spin-polarised, light settings): 26 to 45 s each on 16 vCPUs (AMD EPYC).", "r²SCAN relaxation, 4 runs (9 atoms, 360 k-points, spin-polarised): from 32 s to 79 s (both of those: 6 steps) on 4 vCPUs, summing to 3.2 min.", "r²SCAN relaxation (18 atoms, 245 k-points, spin-polarised, 7 steps): 6 s on one H100 GPU.", "r²SCAN single point, 2 runs (spin-polarised, light settings): 2.4 min (9 atoms, 539 k-points) and 13 min (18 atoms, 288 k-points) on 4 vCPUs.", "r²SCAN single point (18 atoms, 288 k-points, spin-polarised, light settings): 3.6 min on 16 vCPUs (AMD EPYC).", "r²SCAN single point (18 atoms, 288 k-points, spin-polarised, light settings): 57 s on one H100 GPU.", "r²SCAN single point with band energies (18 atoms, 448 k-points, bands at 104 k-points, spin-polarised): 38 s on 16 vCPUs (AMD EPYC).", "Together these used 3.5 vCPU-hours and 63 s of an H100."]}}